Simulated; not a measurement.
{"formula": "Sr3FeN3", "space_group": "Cmcm", "property": "magnetocrystalline anisotropy and orbital moments", "method": {"name": "r²SCAN with spin–orbit coupling, in the projected form, by second variation", "program": "dft", "known_error": "Our tests hardly cover such a crystal, and so don't give its error. r²SCAN has no unique form for spins that can tilt. On 60 random magnets with small cells, in the DFT code but with older PAW data and coarser k-meshes, the spin–orbit part in its multicollinear form, which we trust less, differed from the projected form's by a median of 21%, and had the other sign for 6. In the projected form, second variation came within 10% of self-consistent runs for 56 of the 58 of those that had both."}, "notes": ["These values belong to the calculated collinear order, which may well not be the real one, and another order would have others.", "In the calculated order, spins are opposed in half of the Fe–Fe pairs at 4.98 Å and in half at 5.31 Å. The real crystal's pattern can be another.", "The anisotropy is for 0 K, and includes the dipolar energy. We haven't tested the orbital moments against measurements.", "An element's sites are numbered as they come in the structure.", "The remaining notes are on the crystal's structure and ground state.", "r²SCAN can choose the wrong magnetic order, or give one to a crystal that really has none."], "caution": "Some of these results are doubtful; see the notes after them.", "structure": {"cell": {"a": 8.924, "b": 10.508, "c": 5.365}, "sites": [["Sr", "4c", 0, 0.1089, 0.25], ["Sr", "8g", 0.2132, 0.3797, 0.25], ["Fe", "4c", 0, 0.6999, 0.25], ["N", "4c", 0, 0.8727, 0.25], ["N", "8g", 0.1887, 0.6365, 0.25]], "relaxed_in": "r²SCAN", "starting_structure": "a guess, made by putting other elements into a known structure and scaling its cell"}, "values": {"anisotropy_constant_MJ_per_m3": 0.2, "anisotropy_energy_meV_per_magnetic_atom": 0.16, "easy_axis": "[0 −0.02 1]", "hard_axis": "a", "direction_is_clear_of_the_known_error": null, "orbital_moments_μB": {"spins along [0 −0.02 1]": {"Sr1": -0.003, "Fe": -0.021, "N1": 0.008, "N2": 0.009}, "spins along [0 1 0.09]": {"Sr1": 0.0, "Fe": 0.029, "N1": -0.002, "N2": 0.002}}}, "ground_state": {"method": "r²SCAN", "program": "dft", "energy_above_hull_meV_per_atom": 55, "magnetic_order": "antiferromagnetic"}, "notes_on_the_results": {"notes": ["These values may be far off, even in sign, since it is an insulator whose Fe has 4 of one spin's d orbitals, and 1 of the other's, over 80% full.", "Spin–orbit coupling is added to the collinear state by second variation. In r²SCAN the spin moments within atomic spheres are Fe ±2.17, N1 ±0.04, N2 ±0.11 μB. Without spin–orbit coupling, and on a rough k-mesh, the gap is about 0.4 eV.", "The easiest direction comes out as [0 −0.02 1]. Spins along [0 1 0.09] cost 0.157 meV per magnetic atom more, and along a, the hardest, 0.162. The barrier between the first two is K = 0.200 MJ/m³. In our tests on insulators semilocal functionals have missed by as much as this K, so which direction is easiest is in some doubt. The order has less symmetry than the crystal, and these directions are for one of its domains.", "In meV per magnetic atom, the energy along [0 1 0.09] less that along [0 −0.02 1] is made of +0.178 from spin–orbit coupling in second variation and −0.021 from the dipolar fields between the atoms (without a sample's shape). Half the change in each element's spin–orbit energy is Sr +0.048, Fe +0.178, N −0.034. That splits what two elements cause together equally between them, and would add up to the first part if second order were exact.", "Orbital moments are means over a site's atoms, projected on orthogonalised (Löwdin) atomic orbitals, in second variation, and positive where parallel to the atom's spin.", "The dipolar part is summed over the spin density of the run without spin–orbit coupling. It leaves out each atom's field on itself, taking an atom to be all the points that lie nearest to it. With touching spheres as the atoms, it would be −0.017 meV per magnetic atom, in place of −0.021.", "In its projected form, r²SCAN sees the spin density only along the direction that is being tested, so a tilt of the spins away from that direction has no exchange field.", "The finest k-mesh has 256 points, with a smearing of 0.05 eV. The directions are compared by their free energies at that smearing. The PAW data and the cutoff, of 561 eV, are the defaults of the DFT code.", "The remaining notes are on the crystal's structure and ground state.", "The crystal lies 55 meV per atom above another structure of this formula, one from the Materials Project in space group P6_3/m.", "Without a U, the gap in r²SCAN of a compound with moments on an open d shell can be several times too narrow."]}, "run_times": {"this_property": ["r²SCAN single point (28 atoms, 32 k-points, spin-polarised): 25 s on 8 vCPUs (Intel Xeon).", "NumPy and SciPy, dipolar sum over the spin density: 16 s on 8 vCPUs (Intel Xeon).", "r²SCAN single point with force-theorem magnetic anisotropy, continued from the converged state, 2 runs (28 atoms, 32 k-points, spin-polarised): 1.7 min and 5.6 min (256-point k-mesh for the non-self-consistent bands) on 8 vCPUs (Intel Xeon).", "Together these used 64 vCPU-minutes."]}}